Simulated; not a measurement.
{"formula": "Ba3PbFe2O9", "space_group": "P-3m1", "property": "electric field gradients and quadrupole couplings", "method": {"name": "r²SCAN+U (U = 2.5 eV on Fe)", "program": "dft", "known_error": "In our tests on 74 crystals, none a known magnet or with a U, 83 quadrupole couplings lay typically 10% from the measured ones, but small ones can be far off, and in four salts with nearly degenerate d orbitals Fe's Mössbauer splittings were mostly 1.6 to 3 times too large."}, "notes": ["The gradients are for atoms at rest. Vzz is the tensor's principal value of largest size. A coupling is the size of eQVzz/h, for the isotope's tabulated quadrupole moment Q (Stone, IAEA, INDC(NDS)-0833, 2021). A site's number counts its element's sites in the structure's order.", "Spin–orbit coupling is left out, which can move the gradients at and beside Pb. In our tests it moved some heavy elements' by next to nothing, and Bi's in Bi₂Se₃ by over half.", "We haven't compared a gradient at Pb with measurement, so the known error doesn't cover it.", "The gradients are those of the magnetic state, whose order, uneven filling of the orbitals or slight distortion can give a site a gradient or an asymmetry that the structure's symmetry forbids. Where it makes a site's atoms differ, the largest is given. An NQR line leaves out the hyperfine field of that order, which would split it.", "The remaining notes are on the crystal's structure and ground state.", "r²SCAN+U can choose the wrong magnetic order, or give one to a crystal that really has none."], "caution": "Some of these results are doubtful; see the notes after them.", "structure": {"cell": {"a": 5.747, "c": 7.048}, "sites": [["Ba", "1a", 0, 0, 0], ["Ba", "2d", "1/3", "2/3", 0.3266], ["Pb", "1b", 0, 0, 0.5], ["Fe", "2d", "1/3", "2/3", 0.8408], ["O", "3e", 0.5, 0, 0], ["O", "6i", 0.1746, 0.8254, 0.6794]], "relaxed_in": "r²SCAN+U (U = 2.5 eV on Fe)", "starting_structure": "a calculated one from the Alexandria database"}, "values": {"sites": {"Ba1": {"Vzz_1e21_V_per_m2": 1.95, "asymmetry": 0.0, "isotope": "137Ba", "quadrupole_coupling_size_MHz": 11.1, "highest_NQR_line_MHz": 5.57}, "Ba2": {"Vzz_1e21_V_per_m2": -0.49, "asymmetry": 0.0, "isotope": "137Ba", "quadrupole_coupling_size_MHz": 2.79, "highest_NQR_line_MHz": 1.39}, "Pb": {"Vzz_1e21_V_per_m2": -2.64, "asymmetry": 0.0}, "Fe": {"Vzz_1e21_V_per_m2": 0.29, "asymmetry": 0.0}, "O1": {"Vzz_1e21_V_per_m2": 14.6, "asymmetry": 0.02, "Vzz_axis": "towards a neighbouring Fe", "isotope": "17O", "quadrupole_coupling_size_MHz": 9.05, "highest_NQR_line_MHz": 2.71}, "O2": {"Vzz_1e21_V_per_m2": 13.8, "asymmetry": 0.0, "Vzz_axis": "along its bonds to Fe and Pb", "isotope": "17O", "quadrupole_coupling_size_MHz": 8.56, "highest_NQR_line_MHz": 2.57}}}, "ground_state": {"method": "r²SCAN+U", "program": "dft", "energy_above_hull_meV_per_atom": 48, "magnetic_order": "ferromagnetic", "kind_of_order_is_decided_in_this_method": false}, "notes_on_the_results": {"notes": ["By Löwdin's projections, O1's p orbital along the axis of Vzz holds 1.45 electrons, and the two across it 1.76 each on average; O2's p orbital along the axis of Vzz holds 1.45 electrons, and the two across it 1.77 each on average. These counts move charge from anions to cations, so they compare only between sites with like neighbours, and to about 0.03 electron. In our tests such counts followed large changes of a gradient, but not always those of about 10%.", "At Ba1, Ba2, Pb and Fe, a coarser mesh of k-points may change the gradient by up to a quarter, or by 0.04 × 10²¹ V/m² where it is small.", "The remaining notes are on the crystal's structure and ground state.", "The magnetic order is undecided, since the lowest states are too close to rank with confidence.", "The Fe ions lie on a symmetry axis and, by a rough count from the net moment, may have their d level partly filled, and no run started from a Jahn–Teller distortion that alternates from ion to ion. So r²SCAN+U could have missed a gap that needs such a distortion, or an order of the orbitals or charges.", "The electrons with a U may settle in several states, and this is the lowest that a search found in this cell.", "The crystal comes out as a metal with its U, which suits insulators: a U favours moments, and an order of charges or orbitals that would open a gap can be missed."]}, "run_times": {"this_property": ["r²SCAN+U single point with electric field gradients, 2 runs (15 atoms, spin-polarised): 40 s (525 k-points) and 75 s (972 k-points) on 16 vCPUs (Intel Xeon).", "r²SCAN+U single point (15 atoms, 486 k-points, spin-polarised): 30 s on 16 vCPUs (AMD EPYC).", "Together these used 39 vCPU-minutes."]}}